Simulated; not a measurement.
{"formula": "Pd8Zn2As", "space_group": "Immm", "property": "relaxed structure and formation energy", "method": {"name": "r²SCAN", "program": "dft", "known_error": "On alloys and other crystals with few anions or none in our tests, it missed measured formation enthalpies by 0.05 eV per atom and volumes by 1.5% on average. Its competing phases and elements may have used any of our builds. Put on one zero, their energies agreed within 0.13 meV per atom in nine of ten, but about one magnetic run in fifty ended in another state."}, "notes": ["A learned potential took the relaxation's first steps, and DFT finished it. No distortion of lower symmetry was looked for, except any that an order of spins or orbitals brings, so the crystal may be unstable against one.", "The hull is built from a list of measured and predicted phases of these elements, in the same method. Most of those were relaxed by a learned potential and then loosely by DFT, which in a few left the potential's cell as it was.", "In our tests the cohesive energies of 22 transition metals missed by 0.4 eV per atom on average, and a compound carries its elements' errors in proportion.", "The states at the Fermi level are averaged over about 0.1 eV.", "A label such as Pd1 counts that element's sites, in the structure's order.", "The formation energy is relative to fcc Pd (ferromagnetic in r²SCAN, unlike the real metal; the moments lower that metal by about 10 meV per Pd atom), hcp Zn and black As (not its usual form).", "Our list of phases has no other structure of this formula, so none was compared."], "structure": {"cell": {"a": 4.407, "b": 5.676, "c": 13.282}, "sites": [["Pd", "4g", 0, 0.258, 0], ["Pd", "4i", 0, 0, 0.1822], ["Pd", "8l", 0, 0.239, 0.3576], ["Zn", "4j", 0.5, 0, 0.3155], ["As", "2b", 0, 0.5, 0.5]], "relaxed_in": "r²SCAN", "before_relaxation": {"source": "a calculated one from the Alexandria database", "space_group": "Immm", "cell": {"a": 4.457, "b": 5.737, "c": 13.393}, "sites": [["Pd", "4g", 0, 0.2575, 0], ["Pd", "4i", 0, 0, 0.1817], ["Pd", "8l", 0, 0.2388, 0.3579], ["Zn", "4j", 0.5, 0, 0.3153], ["As", "2b", 0, 0.5, 0.5]]}}, "values": {"formation_energy_eV_per_atom": -0.359, "energy_above_hull_meV_per_atom": 48, "cohesive_energy_eV_per_atom": 3.87, "band_gap_eV": 0.0, "states_at_fermi_level_per_eV_per_atom": 0.33, "unenhanced_sommerfeld_coefficient_mJ_per_K2_per_mol_of_atoms": 0.77, "density_g_per_cm3": 10.57, "volume_Å3_per_atom": 15.1, "magnetic_order": "none", "dimensions_of_bonding": 3, "is_polar": false, "nearest_neighbours_Å": {"Pd–As": 2.4, "Pd–Zn": 2.65, "Pd–Pd": 2.7}, "neighbours": {"Pd1": "2 As at 2.65 Å, 8 Pd at 2.75 to 2.93 Å and 2 Zn at 2.81 Å", "Pd2": "8 Pd (2 at 2.70, 4 at 2.71 and 2 at 2.83 Å) and 4 Zn (2 at 2.83 and 2 at 2.84 Å) [anticuboctahedron]", "Pd3": "1 As at 2.40 Å, 3 Zn (2 at 2.65 and 1 at 2.74 Å) and 7 Pd at 2.70 to 2.96 Å", "Zn": "12 Pd at 2.65 to 2.84 Å [anticuboctahedron]", "As": "8 Pd (4 at 2.40 and 4 at 2.65 Å)"}, "shortest_distances_of_other_pairs_Å": {"Zn–Zn": 3.99}, "lowest_mixture_of_other_formulas": [{"formula": "Pd2Zn", "space_group": "Pnma", "share_of_atoms": 0.409, "formation_energy_eV_per_atom": -0.48, "structure_is_from": "the Materials Project"}, {"formula": "Pd5ZnAs", "space_group": "P4/mmm", "share_of_atoms": 0.318, "formation_energy_eV_per_atom": -0.427, "structure_is_by_analogy": true}, {"formula": "Pd5As", "space_group": "C2/m", "share_of_atoms": 0.273, "formation_energy_eV_per_atom": -0.273, "structure_is_from": "the Materials Project"}], "energy_above_that_mixture_meV_per_atom": 48}, "notes_on_the_results": {"notes": ["No lower state came from starting with parallel spins."]}, "run_times": {"relaxation_and_ground_state": ["The learned potential PET-MAD, first guess at the structure, which DFT may not use (11 atoms): 14 s on 4 vCPUs (Intel Xeon).", "r²SCAN single point, 5 runs (11 atoms): from 17 s (200 k-points, light settings) to 42 s (540 k-points) on 4 vCPUs (Intel Xeon), summing to 2.2 min.", "r²SCAN relaxation, 2 runs (11 atoms): 8 s (240 k-points, 5 steps) and 15 s (540 k-points, 4 steps) on 16 vCPUs (AMD EPYC).", "r²SCAN single point with band energies (11 atoms, 320 k-points, bands at 233 k-points): 13 s on 16 vCPUs (AMD EPYC).", "Together these used 19 vCPU-minutes."]}}